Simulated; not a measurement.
{"formula": "La3Zn4Sn4", "space_group": "Immm", "property": "plasma frequency and Fermi velocity", "method": {"name": "r²SCAN", "program": "The DFT code and BoltzTraP2 26.3.1", "known_error": "In our tests on 28 metals, its plasma frequencies missed the measured ones by 13% in the median and were mostly too high, most of all in the magnets Fe and FeSn, at 1.7 and 2.6 times the measured."}, "notes": ["BoltzTraP2 interpolated the bands from 927 irreducible k-points. The sums over the Fermi surface are at 300 K, without spin–orbit coupling. The plasma frequency is Drude's, unscreened. All electrons are taken to have one mean free path λ, which isn't calculated. Correlations that make electrons heavier are left out."], "structure": {"cell": {"a": 4.482, "b": 4.558, "c": 26.802}, "sites": [["La", "2a", 0, 0, 0], ["La", "4j", 0.5, 0, 0.3524], ["Zn", "4i", 0, 0, 0.2506], ["Zn", "4j", 0.5, 0, 0.0963], ["Sn", "4i", 0, 0, 0.4477], ["Sn", "4j", 0.5, 0, 0.193]], "relaxed_in": "r²SCAN", "starting_structure": "a calculated one from the Open Quantum Materials Database"}, "values": {"plasma_frequency_eV": 2.92, "rms_fermi_velocity_1e5_m_per_s": 4.87, "resistivity_times_mean_free_path_1e-16_ohm_m2": 29.4, "lowest_plasma_frequency_eV": 2.66, "highest_plasma_frequency_eV": 3.08, "resistivity_times_mean_free_path_along_best_axis_1e-16_ohm_m2": 26.3, "resistivity_times_mean_free_path_along_worst_axis_1e-16_ohm_m2": 32.2}, "ground_state": {"method": "r²SCAN", "program": "dft", "energy_above_hull_meV_per_atom": 40, "magnetic_order": "none"}, "notes_on_the_results": {"notes": ["The plasma frequency is 3.08 eV along b, 2.99 along c and 2.66 along a, with a root mean square of 2.92. On their own k-mesh, these sums have 0.34 states per eV and atom at the Fermi level.", "The resistivity times λ is 26.3 × 10⁻¹⁶ Ω m² along b, 30.5 along c and 32.2 along a, with a harmonic mean of 29.4."]}, "run_times": {"this_property": ["r²SCAN single point with band energies, 7 runs (11 atoms, 200 k-points): from 12 s (bands at 67 k-points) to 64 s (bands at 320 k-points) on 16 vCPUs (Intel Xeon), summing to 4.2 min.", "BoltzTraP2, band interpolation and Boltzmann transport, 4 runs (11 atoms, 6 bands): from 4 s (67 irreducible k-points) to 8 s (927 irreducible k-points) on 4 vCPUs (AMD EPYC), summing to 21 s.", "Together these used 68 vCPU-minutes."]}}